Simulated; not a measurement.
{"formula": "Ba4AuZn3", "space_group": "Pmm2", "property": "orbital make-up of the electronic states", "method": {"name": "r²SCAN, with Löwdin's projections of the states", "program": "our DFT code", "known_error": "In our tests on 61 crystals, our DFT code and VASP agreed within 0.05 eV on a centre and 1 point on a share nine times in ten, but another choice of orbitals often changes a share by 10 to 60% of itself, and typically moves a centre by 0.1 eV, or by 0.3 for an early metal's d and 0.7 for a metal's p."}, "notes": ["Our DFT code projects the states on free atoms' orbitals, made orthogonal by Löwdin's method, and our own script averages over energy, so counts and shares are approximate.", "A shell's centre is the mean energy of the middle 80% of its filled states, over all its element's atoms, and its marks are the means around their 10% and 90% points. Its count includes its share of the bonds, so a formally empty shell has one too.", "In our tests against measurement (in arXiv:1505.05245 and arXiv:2007.11150), r²SCAN put the d states of Zn and Cd 1.6 to 3.2 eV too high.", "Energies are from the Fermi level, and states are counted down to −12 eV, or −17 for Ba 5p and Zn 3d. A shell may have gaps between its marks, so its centre is a mean and needn't be a level. Weight in a distant band can pull a mark far out, and the centre too.", "Densities of states are of both spins, and are converged to about 5%, except beside narrow peaks and in dips. Those at the Fermi level are averaged over about 0.1 eV, so beside a steep edge they take in its tail.", "The rest of the states lies in shells that aren't named, such as most elements' outer s, or in no orbital, as between the atoms. Most metals' empty p shells aren't projected on, so their neighbours' counts and shares take in part of that weight.", "The empty d shell of Ba is projected on for the shares, and not for the counts.", "The d shell of Ba is wide enough to take in part of the neighbours' states, so its weight at the Fermi level can be too high.", "These states are calculated without spin–orbit coupling, which would split Au 5d and Ba 5p."], "structure": {"cell": {"a": 5.11, "b": 4.645, "c": 11.686}, "sites": [["Ba", "1a", 0, 0, 0], ["Ba", "1b", 0, 0.5, 0.2928], ["Ba", "1c", 0.5, 0, 0.5042], ["Ba", "1d", 0.5, 0.5, 0.7951], ["Au", "1a", 0, 0, 0.7074], ["Zn", "1b", 0, 0.5, 0.5966], ["Zn", "1c", 0.5, 0, 0.1932], ["Zn", "1d", 0.5, 0.5, 0.1008]], "relaxed_in": "r²SCAN", "starting_structure": "a calculated one from the Alexandria database"}, "values": {"filled_shells": {"Ba 5p": {"electrons_per_atom": 6.0, "centre_eV": -14.33, "lower_mark_eV": -14.6, "upper_mark_eV": -14.1}, "Au 5d": {"electrons_per_atom": 9.8, "centre_eV": -4.57, "lower_mark_eV": -5.0, "upper_mark_eV": -4.3}, "Zn 3d": {"electrons_per_atom": 10.0, "centre_eV": -7.24, "lower_mark_eV": -7.5, "upper_mark_eV": -6.9}}, "states_at_the_fermi_level_per_eV_per_atom": 0.9, "mean_states_per_eV_per_atom_in_ranges_from_the_fermi_level": {"−1.5 to 0 eV": 0.58, "−0.3 to 0 eV": 1.06, "0 to 0.3 eV": 0.71, "0 to 1.5 eV": 1.08}, "shares_at_the_fermi_level_percent": {"Ba 5d": 67, "Au 5d": 1, "the rest": 32}, "states_at_the_fermi_level_per_eV_per_atom_of_its_element": {"Ba 5d": 1.22, "Au 5d": 0.058, "Zn 3d": 0.006}}, "ground_state": {"method": "r²SCAN", "program": "our DFT code", "energy_above_hull_meV_per_atom": 22, "magnetic_order": "none"}, "notes_on_the_results": {"notes": ["Within 1.5 eV of the Fermi level the density of states, per eV and atom and averaged over about 0.1 eV, is highest (1.52) at +1.15 eV. Within 1.5 eV of the Fermi level it is lowest (0.10) at the lower end of that range."]}, "run_times": {"this_property": ["Our DFT code, r²SCAN single point with density of states, 2 runs (8 atoms, 168 k-points, 1,092-point k-mesh for the density of states): 49 to 54 s each on 16 vCPUs (AMD EPYC).", "Of these, the runs added for the analysis of the shells (methods run: r²SCAN) used 13 vCPU-minutes.", "Of these, the runs added for the analysis of the Fermi level (methods run: r²SCAN) used 14 vCPU-minutes.", "A calculation may also rest on runs that weren't added for it."]}}